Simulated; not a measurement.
{"formula": "CsThSe2F", "space_group": "P2_1/m", "property": "effective masses", "method": {"name": "r²SCAN+rVV10 without spin–orbit coupling or phonons, as the bare bands' conductivity masses, averaged over each edge's carriers at 300 K", "program": "The DFT code and BoltzTraP2 26.3.1"}, "notes": ["A carrier's mass is the harmonic mean over directions.", "The distance to the next band is the least at one k-point, among the states within 0.1 eV of the edge.", "Values are capped at 50 mₑ. A heavier mass is only rough, and the interpolation's noise can make it far too light.", "In reality an actinide's 5f bands are much changed by spin–orbit coupling and by correlation, which are left out, so the figures for any edge that is made of them are only a rough guide.", "The remaining notes are on the crystal's structure and ground state.", "The gap in r²SCAN+rVV10 is typically 20 to 30% too narrow, by our tests."], "caution": "Some of these results are doubtful; see the notes after them.", "structure": {"cell": {"a": 8.247, "b": 4.358, "c": 9.701, "beta": 107.55}, "sites": [["Cs", "2e", 0.2051, 0.25, 0.306], ["Th", "2e", 0.3155, 0.25, 0.8222], ["Se", "2e", 0.6772, 0.25, 0.3692], ["Se", "2e", 0.6879, 0.25, 0.9686], ["F", "2e", 0.0417, 0.25, 0.7675]], "relaxed_in": "r²SCAN+rVV10", "starting_structure": "a calculated one from the Alexandria database"}, "values": {"electron_mass_mₑ": 1.2, "electron_masses_by_direction_mₑ": {"along b": 0.61, "along c": 1.1, "normal to the bc plane": "over 50"}, "electron_density_of_states_mass_mₑ": 2.6, "effective_density_of_conduction_states_at_300_K_per_cm3": 1e+20, "conduction_bottom_at": "Γ", "distance_to_the_next_conduction_band_eV": 0.24, "hole_mass_mₑ": 3.1, "hole_masses_by_direction_mₑ": {"along c": 2.1, "along b": 2.2, "normal to the bc plane": 18}, "hole_density_of_states_mass_mₑ": 5.2, "effective_density_of_valence_states_at_300_K_per_cm3": 2.9e+20, "valence_top_at": "Γ", "distance_to_the_next_valence_band_eV": 0.04}, "ground_state": {"method": "r²SCAN+rVV10", "program": "dft", "energy_above_hull_meV_per_atom": 27, "magnetic_order": "none"}, "notes_on_the_results": {"notes": ["Electrons, whose edge lies at Γ: 0.61 mₑ along b, 1.12 along c and 3800 normal to the bc plane, with a harmonic mean of 1.19. Their density-of-states mass, with all bands and valleys, is 2.58 mₑ. At the edge's own wavevector, the next band lies 0.30 eV higher. Among the states within 0.1 eV of the edge, that vertical distance falls to about 0.24 eV."], "on_the_method": {"known_error": "We have no test on bands as narrow as its holes', whose masses depend strongly on the functional, and whose real carriers often hop as small polarons."}}, "run_times": {"this_property": ["r²SCAN+rVV10 single point with band energies, 5 runs (10 atoms, 32 k-points): from 8 s (bands at 50 k-points) to 17 s (bands at 320 k-points) on 16 vCPUs (AMD EPYC), summing to 63 s.", "BoltzTraP2, band interpolation and Boltzmann transport (10 atoms, 7 bands, 564 irreducible k-points): 6 s on 4 vCPUs (AMD EPYC).", "Together these used 17 vCPU-minutes."]}}